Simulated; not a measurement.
{"formula": "Rb2Y2NpS6", "space_group": "C2/m", "property": "refractive index and optical absorption", "method": {"name": "r²SCAN+rVV10 by independent particles, moved to HSE06's gap, without excitons, local fields, phonons or spin–orbit coupling", "program": "dft", "known_error": "We have no test on magnets, and in our tests on 54 other crystals with direct gaps over 1.2 eV, it missed the refractive index measured below the gap by 3% on average."}, "notes": ["In a magnet one shift for all transitions is crude, and those within an ion's own shell, which colour many such crystals, are missing. With Np, spin–orbit coupling could lower the edge by anything from almost nothing to about 1.2 eV, and no value from this spectrum is corrected for that. If p, d or f levels of Np form a band edge, spin–orbit coupling mixes them, which can brighten a weak or forbidden transition, though not one that parity forbids, and can shrink the spread between polarisations. r²SCAN+rVV10 misplaces the f levels of Np, so the transitions from or to them are unreliable.", "Spin–orbit coupling, which is left out, splits a partly filled f shell, and may change the gap and this spectrum markedly.", "The onsets share the error of HSE06's gap. We have no test on such magnets, and in our tests on four magnetic dioxides of actinides HSE06 missed the measured gap by 0.3 eV on average.", "The remaining notes are on the crystal's structure and ground state.", "A partly filled 5f shell has several states in r²SCAN, and a calculation can end in one that is up to 0.1 eV per atom above the lowest, with another gap and another ranking of the magnetic orders.", "The ground state's moments on neptunium are the spins alone, without the orbital moments that spin–orbit coupling brings. The real moments on neptunium, and their order, may be quite different, or they may vanish.", "r²SCAN puts the filled 5f levels of neptunium too high and the empty ones too low, so the real gap may be much wider than r²SCAN's.", "With spin–orbit coupling a gap in r²SCAN+rVV10 is usually too narrow, so it needn't be nearer the real one than the gap without.", "r²SCAN+rVV10 can choose the wrong magnetic order, or give one to a crystal that really has none."], "structure": {"cell": {"a": 6.939, "b": 12.005, "c": 8.094, "beta": 106.87}, "sites": [["Rb", "4g", 0, 0.1689, 0], ["Y", "4h", 0, 0.3338, 0.5], ["Np", "2c", 0, 0, 0.5], ["S", "4i", 0.2634, 0, 0.3111], ["S", "8j", 0.2276, 0.1648, 0.6889]], "relaxed_in": "r²SCAN+rVV10", "starting_structure": "a calculated one from the Alexandria database"}, "values": {"refractive_index_at_long_wavelengths": 2.07, "electronic_permittivity": 4.29, "refractive_index_at_589_nm": 2.15, "refractive_index_at_589_nm_by_polarisation": {"perpendicular to the ab plane": 2.03, "along a": 2.2, "along b": 2.21}, "birefringence_at_long_wavelengths": 0.14, "birefringence_at_589_nm": 0.171, "abbe_number": 18, "onset_of_direct_absorption_at_1_per_μm_eV": 3.23, "onset_above_band_gap_eV": 0.18, "onset_of_direct_absorption_at_10_per_μm_eV": 4.03, "direct_absorption_at_589_nm_per_μm": 0, "efficiency_of_an_ideal_solar_cell_0.5_μm_thick_by_direct_absorption_percent": 1.6}, "ground_state": {"method": "r²SCAN+rVV10", "program": "dft", "energy_above_hull_meV_per_atom": 3, "magnetic_order": "antiferromagnetic"}, "notes_on_the_results": {"notes": ["Every transition is moved up by 1.52 eV, which makes the least direct gap 3.04 eV, as in HSE06. That is also its band gap.", "The transition across r²SCAN+rVV10's least direct gap is forbidden or nearly so: its Kane energy 2|p|²/m is under 0.01 eV. The first transition at that point whose mean Kane energy is 1 eV or more lies 2.05 eV higher.", "Some polarisation reaches 1 per μm at 3.20 eV, and at 3.81 eV all of them do, a spread of 0.61 eV. The first polarisation lies along b and the last at 35° from c, 90° apart. In between, the strongest absorption falls back to 0.04 per μm, at 3.64 eV.", "Up to 10 eV, the mean ε₂, smoothed by 0.1 eV, has peaks of 2.5 at 4.4 eV, 5.1 at 5.9 eV and 6.6 at 8.6 eV.", "Sunlight (AM1.5G) offers 1.6 mA/cm² above the band gap of 3.04 eV, of which a film 500 nm thick on a mirror, with no reflection at its front, absorbs 0.6. With only the radiative loss of a perfect absorber with that gap, a film's efficiency would be 1.6%."]}, "run_times": {"this_property": ["HSE06 single point with band energies, 2 runs (22 atoms, 12 k-points, bands at 7 k-points, spin-polarised): 7.2 to 8.1 min each on 32 vCPUs (Intel Xeon).", "PBEsol+U single point, 2 runs (22 atoms, 6 k-points, spin-polarised): 26 s to 1.9 min each on 4 vCPUs (Intel Xeon).", "PBEsol+U single point (22 atoms, 6 k-points, spin-polarised): 36 s on 16 vCPUs (AMD EPYC).", "PBEsol+U search for the lowest filling of the orbitals (22 atoms, 6 k-points, spin-polarised, light settings): 2.9 min on 4 vCPUs (Intel Xeon).", "r²SCAN+rVV10 single point with independent-particle optics, 2 runs (22 atoms, 60 k-points, spin-polarised): 2.4 min (1 k-point for the optics, 85 empty bands) and 33 min (158 empty bands, k·p interpolation between the k-points) on 16 vCPUs.", "Together these used 18 vCPU-hours."]}}